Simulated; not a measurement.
{"formula": "CsNa2MoF6", "space_group": "P2_1/c", "property": "relaxed structure and formation energy", "method": {"name": "r²SCAN+U (U = 2.7 eV on Mo)", "program": "dft", "known_error": "On oxides and halides with a U in our tests, it missed measured formation enthalpies by 0.03 eV per atom and volumes by 1% on average. Its competing phases and elements may have used any of our builds. Put on one zero, their energies agreed within 0.13 meV per atom in nine of ten, but about one magnetic run in fifty ended in another state."}, "notes": ["The hull is built from a list of measured and predicted phases of these elements, in the same method. Most of those were relaxed by a learned potential and then loosely by DFT, which in a few left the potential's cell as it was.", "The energies of the metals with a U, and of O₂, F₂ and Cl₂, each have a shift that is fitted to measured formation enthalpies.", "In our tests on fluorides of Cr and Co, the method favoured the metal's higher valence by about 0.2 eV per metal atom, which bears on the energy above the hull.", "A label such as F1 counts that element's sites, in the structure's order.", "The formation energy is relative to bcc Cs, bcc Na, Mo's fitted energy and F₂'s fitted energy.", "Our list of phases has no other structure of this formula, so none was compared.", "The gap in r²SCAN+U may be too narrow, but a U on Mo or W can also open a gap in a crystal that is really a metal.", "r²SCAN+U can choose the wrong magnetic order, or give one to a crystal that really has none."], "caution": "Some of these results are doubtful; see the notes after them.", "values": {"formation_energy_eV_per_atom": -2.934, "energy_above_hull_meV_per_atom": 59, "band_gap_eV": 3.85, "gap_is_direct": false, "least_direct_gap_eV": 3.91, "density_g_per_cm3": 3.81, "volume_Å3_per_atom": 16.96, "magnetic_order": "ferromagnetic", "kind_of_order_is_decided_in_this_method": false, "net_moment_μB_per_formula_unit": 3.0, "dimensions_of_bonding": 3, "is_polar": false, "nearest_neighbours_Å": {"Mo–F": 2.05, "Na–F": 2.21, "Cs–F": 2.8}, "neighbours": {"Cs": "10 F at 2.80 to 3.41 Å [2 more F at 4.04 Å]", "Na": "5 F at 2.21 to 2.39 Å", "Mo": "6 F (2 at 2.05, 2 at 2.08 and 2 at 2.09 Å) [MoF₆ octahedron, angles 83 to 97°]", "F1": "1 Mo at 2.08 Å, 1 Na at 2.21 Å and 2 Cs at 3.27 and 3.40 Å", "F2": "1 Mo at 2.05 Å, 2 Na at 2.24 and 2.29 Å and 1 Cs at 2.80 Å", "F3": "1 Mo at 2.09 Å, 2 Na at 2.28 and 2.39 Å and 2 Cs at 3.12 and 3.41 Å"}, "shortest_distances_of_other_pairs_Å": {"Na–Mo": 3.42, "Cs–Na": 3.56, "Na–Na": 3.61}, "lowest_mixture_of_other_formulas": [{"formula": "Na3MoF6", "space_group": "P2_1/c", "share_of_atoms": 0.5, "formation_energy_eV_per_atom": -2.955, "structure_is_by_analogy": true}, {"formula": "Cs2NaMoF6", "space_group": "Fm-3m", "share_of_atoms": 0.5, "formation_energy_eV_per_atom": -3.031, "structure_is_from": "the Materials Project"}], "energy_above_that_mixture_meV_per_atom": 59}, "structure": {"cell": {"a": 6.394, "b": 6.245, "c": 10.574, "beta": 126.53}, "sites": [["Cs", "2a", 0, 0, 0], ["Na", "4e", 0.3132, 0.034, 0.7894], ["Mo", "2d", 0.5, 0, 0.5], ["F", "4e", 0.1107, 0.5824, 0.8406], ["F", "4e", 0.4111, 0.1902, 0.015], ["F", "4e", 0.4854, 0.627, 0.1772]], "relaxed_in": "r²SCAN+U (U = 2.7 eV on Mo)", "before_relaxation": {"source": "a calculated one from the Alexandria database", "space_group": "P2_1/c", "cell": {"a": 6.437, "b": 6.38, "c": 10.841, "beta": 126.1}, "sites": [["Cs", "2a", 0, 0, 0], ["Na", "4e", 0.316, 0.0359, 0.7907], ["Mo", "2d", 0.5, 0, 0.5], ["F", "4e", 0.1081, 0.5796, 0.8438], ["F", "4e", 0.4112, 0.1906, 0.0158], ["F", "4e", 0.4878, 0.6225, 0.178]]}}, "notes_on_the_results": {"notes": ["DFT reaches this structure both by itself and after a learned potential has taken the relaxation's first steps. No distortion of lower symmetry was looked for, except any that an order of spins or orbitals brings, so the crystal may be unstable against one.", "The lowest orders that were compared lie within 1 meV per magnetic atom of each other, so in this method the crystal would order only below about 10 K, if at all, unless other pairs of spins couple more strongly.", "Through its 5 F, Na shares edges with 1 Na and 1 Mo, and corners with 2 Na (Na–F–Na 134°) and 3 Mo. Through its 6 F, Mo shares edges with 2 Na, and corners with 6 Na. That count leaves out Cs.", "The magnetic order is undecided, since the lowest states are too close to rank with confidence.", "The gap depends on the order: in r²SCAN+U and on the same k-points, another state, with opposed spins and no net moment, has a gap that is 0.05 eV wider.", "Occupations of the d shells' natural orbitals, out of 1 for each spin, with U = 2.7 eV on Mo: Mo, majority 0.99 × 2, 0.98, 0.23 × 2 and minority 0.21, 0.20, 0.10, 0.09 × 2.", "The band gap is indirect, from the zone-boundary point k = (0, 0.5, 0.5) to Γ. Both edges of the gap belong to the majority spin. The least direct gap within one spin lies at Γ. Here k is in the reciprocal axes of the conventional cell."]}, "run_times": {"relaxation_and_ground_state": ["The learned potential PET-MAD, first guess at the structure, which DFT may not use (20 atoms): 10 s on 4 vCPUs (AMD EPYC).", "r²SCAN+U single point, 5 runs (20 atoms): from 16 s (24 k-points, light settings) to 37 s (36 k-points, spin-polarised) on 4 vCPUs (Intel Xeon), summing to 2.0 min.", "r²SCAN+U single point, 10 runs (spin-polarised): from 6 s (20 atoms, 36 k-points) to 30 s (20 atoms, 120 k-points) on 16 vCPUs (Intel Xeon), summing to 2.6 min.", "r²SCAN+U relaxation, 2 runs (20 atoms, spin-polarised): 16 s (36 k-points, 6 steps) and 25 s (3×3×3 k-mesh, 5 steps) on 16 vCPUs (Intel Xeon).", "r²SCAN+U single point with band energies, 2 runs (20 atoms, 120 k-points, spin-polarised): 24 s (bands at 20 k-points) and 54 s (bands at 85 k-points) on 16 vCPUs (Intel Xeon).", "Together these used 82 vCPU-minutes."]}}